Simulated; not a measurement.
{"formula": "ZrTi5Ni6", "space_group": "Cmmm", "property": "Bader charges", "method": {"name": "r²SCAN, with Bader's analysis of the density", "program": "our DFT code", "known_error": "In our tests on over 100 crystals, our DFT code's and VASP's mean charges of an element differed by 0.01 e in the median, and by about 0.3 e at most, in perchlorates, where our DFT code's match a calculation with all the electrons."}, "notes": ["Sites are numbered by element in the order of the structure's list, and are given only where an element's atoms differ by 0.05 e or more.", "A Bader charge is not an oxidation state: in a salt it's usually smaller, and in an alloy it also counts how the atoms share the space.", "Our own script averages the atoms' charges, and gives any maximum of the density on a bond between two like atoms of a non-metal or metalloid to those atoms.", "Electrons between the atoms, as in an electride, count as an atom's unless the density has a maximum there.", "The remaining notes are on the crystal's structure and ground state.", "r²SCAN can give a metal moments that are too large, or that the real one lacks, and can choose the wrong order."], "values": {"mean_charges_e": {"Zr": 1.4, "Ti": 1.28, "Ni": -1.3}, "charges_of_unlike_sites_e": {"Ti1": 1.35, "Ti2": 1.17, "Ti3": 1.36}, "mean_basin_volumes_Å3": {"Zr": 14.5, "Ti": 10.3, "Ni": 16.8}}, "structure": {"cell": {"a": 4.165, "b": 12.491, "c": 6.429}, "sites": [["Zr", "2a", 0, 0, 0], ["Ti", "2d", 0, 0, 0.5], ["Ti", "4i", 0, 0.3243, 0], ["Ti", "4j", 0, 0.3339, 0.5], ["Ni", "4l", 0, 0.5, 0.284], ["Ni", "8n", 0, 0.1679, 0.2847]], "relaxed_in": "r²SCAN", "starting_structure": "a calculated one from the Alexandria database"}, "ground_state": {"method": "r²SCAN", "program": "our DFT code", "energy_above_hull_meV_per_atom": 61, "magnetic_order": "antiferromagnetic"}, "run_times": {"this_property": ["Our DFT code, r²SCAN single point with Bader charges (24 atoms, 288 k-points, spin-polarised): 2.8 min on 16 vCPUs (Intel Xeon)."]}}